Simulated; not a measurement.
{"formula": "Rh2ZnGe", "space_group": "Fm-3m", "property": "optical response and colour of a metal", "method": {"name": "r²SCAN", "program": "dft", "known_error": "In our tests on 21 metals, its reflectance near 633 nm missed the measured one by 4 percentage points in the median, but by 19 to 28 in copper, TiN and AuAl₂, and in an earlier test by 38 in VN."}, "notes": ["The spectrum is that of independent particles, without local fields or spin–orbit coupling. The free electrons' damping isn't calculated, but taken as 0.1 eV. The transitions between bands are smeared by 0.1 eV, and their lifetimes, which would smooth peaks and dips, are left out.", "A reflectance is a flat surface's at normal incidence, and the colour is that of its mirror reflection in daylight. They and ε are means over polarisations. The film is free-standing and has that mean ε, and the sunlight is AM1.5G. The sphere is far smaller than the wavelength, and a value for a range is a mean over photon energy. The dip is the lowest clear local minimum from 390 to 750 nm, and its place is only rough.", "The lowest plasmon is taken as the first energy at which ε₁ rises through zero with an ε₂ under 2, or under 5 if that zero is sharp. The strongest peak of energy loss can lie far higher. Over 8 eV ε₁ often grazes zero, so the plasmon can be many eV wide, and another zero could have counted. Its energy hasn't been tested against measurement."], "structure": {"cell": {"a": 5.995}, "sites": [["Rh", "8c", 0.25, 0.25, 0.25], ["Zn", "4a", 0, 0, 0], ["Ge", "4b", 0.5, 0.5, 0.5]], "relaxed_in": "r²SCAN", "starting_structure": "a calculated one from the Materials Project"}, "values": {"unscreened_plasma_energy_of_free_electrons_eV": 5.16, "lowest_plasmon_eV": 19.45, "interband_onset_eV": null, "reflectance_percent": {"450 nm": 48, "550 nm": 50, "633 nm": 46, "650 nm": 46}, "permittivity_at_633_nm": {"ε1": 6.4, "ε2": 17}, "dip_in_reflectance": {"wavelength_nm": 690, "reflectance_percent": 45}, "interband_ε2": {"0.5 eV": 9.1, "0.75 eV": 17, "1 eV": 23, "1.25 eV": 22, "1.5 eV": 17, "2 eV": 17, "3 eV": 12, "5 eV": 5.8}, "colour_CIELAB": {"L*": 76, "a*": -5, "b*": 0, "C*": 5}, "sunlight_absorbed_by_an_opaque_piece_percent": 47, "daylight_through_a_10_nm_film_percent": 23, "absorption_of_a_small_sphere_in_water_um2_per_um3": {"400 to 700 nm": 15, "700 to 1350 nm": 6.9}, "mean_interband_ε2_from_800_to_2500_nm": 19}, "ground_state": {"method": "r²SCAN", "program": "dft", "energy_above_hull_meV_per_atom": 49, "magnetic_order": "none"}, "notes_on_the_results": {"notes": ["The mean ε₁ first rises through zero at 1.49 eV, but with an ε₂ of 18 that is too damped to count as a plasmon. The lowest zero that is sharp, or has little loss, is the plasmon at 19.45 eV.", "Up to 8 eV, the mean ε₂ of the transitions between bands has local peaks of 23 at 1.1 eV, 21 at 2.4 eV and 11 at 6.0 eV. It is already over 1 at 0.3 eV, the lowest energy that is looked at, so no onset is given. A clear window, in which it stays under 1 just above the plasmon, is looked for only where the plasmon lies under 5 eV.", "Between 0.5 and 5 eV, a small sphere of it in water absorbs with its most prominent peak at 4.16 eV, where its cross-section for each volume is 51 μm² per μm³ and ε is 0.05 + 6.9i. The sphere's plasmon needs ε₁ near −3.5 and a small ε₂."]}, "run_times": {"this_property": ["r²SCAN single point with independent-particle optics (4 atoms, 10×10×10 k-mesh, 28 empty bands, k·p interpolation between the k-points): 1.7 min on 4 vCPUs (AMD EPYC)."]}}